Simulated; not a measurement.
{"material": "amorphous B₅₁C₄₉ at 1.772 g/cm³", "nominal_atomic_percent": {"B": 51.0, "C": 49.0}, "how_its_cells_were_made": "Learned potentials (NEPs) cooled 6 melts of about 100 atoms (starting temperature 3000 to 3500 K) at 6.6 to 7.6 K/ps, at the stated density. Of several coolings of each, the amorphous one of lowest energy was annealed by the learned potential PET-MAD. The amorphous ones were 6 from NEP89. VASP, in r²SCAN+rVV10 without spin, then relaxed each glass's atoms at 0 K. Springs hindered gas molecules from forming while it was hot. The density is an input. So fast a quench leaves far more dangling bonds than a real film has, and the composition may really crystallise or unmix.", "cell": "Number 3 of 6. One cell's values scatter about the glass's.", "atoms_in_the_cell": {"B": 50, "C": 48}, "structure": {"method": "A learned potential's quench, last relaxed in r²SCAN+rVV10 by our DFT code.", "cubic_cell_side_angstrom": 10.154, "positions_angstrom": {"B": [[6.03, 8.1, 9.54], [1.47, 6.49, 0.87], [4.03, 7.54, 3.29], [1.9, 6.06, 6.52], [8.31, 1.6, 8.2], [5.68, 9.87, 5.43], [8.06, 7.33, 2.35], [0.04, 5.37, 4.1], [9.57, 4.2, 8.77], [2.67, 4.09, 4.77], [8.36, 8.32, 3.62], [3.69, 6.29, 5.0], [4.63, 4.75, 9.18], [2.0, 6.32, 2.51], [1.28, 2.43, 8.43], [0.59, 1.14, 2.95], [6.37, 2.18, 6.36], [9.56, 3.27, 2.6], [6.55, 7.89, 3.16], [8.62, 2.9, 0.06], [1.68, 0.36, 5.23], [4.93, 5.61, 6.58], [5.36, 4.18, 5.23], [3.79, 9.03, 5.35], [6.87, 3.03, 8.64], [4.83, 8.72, 1.39], [7.31, 8.36, 7.1], [2.93, 10.01, 4.09], [10.12, 0.95, 9.33], [6.11, 0.23, 7.96], [9.38, 7.66, 9.77], [7.89, 6.26, 9.52], [7.85, 4.35, 5.28], [1.97, 9.78, 8.68], [8.62, 9.68, 5.67], [4.65, 9.59, 4.03], [1.84, 8.04, 8.02], [6.3, 6.58, 4.32], [4.0, 2.0, 5.08], [3.33, 8.62, 9.38], [8.24, 6.82, 5.34], [0.85, 0.44, 6.76], [1.92, 4.88, 8.81], [9.56, 6.71, 7.74], [1.84, 7.79, 4.27], [8.34, 9.07, 8.92], [7.99, 5.41, 3.11], [5.98, 5.8, 1.31], [9.84, 8.26, 6.65], [8.08, 7.39, 0.72]], "C": [[8.43, 3.09, 8.65], [4.14, 5.27, 7.79], [7.77, 3.83, 1.0], [8.7, 5.47, 4.66], [3.57, 6.43, 2.37], [0.3, 9.98, 3.76], [6.71, 6.84, 0.09], [8.5, 7.37, 6.77], [3.84, 9.5, 6.79], [5.25, 5.84, 5.2], [4.89, 0.26, 6.95], [1.52, 3.32, 4.03], [3.69, 5.34, 0.18], [9.67, 1.79, 0.51], [5.18, 1.25, 5.84], [1.7, 8.49, 9.58], [1.68, 1.93, 3.76], [0.74, 7.64, 0.08], [5.93, 3.95, 9.52], [1.32, 6.32, 3.97], [6.99, 9.02, 5.72], [2.77, 5.46, 7.66], [1.33, 0.99, 8.28], [0.88, 7.23, 7.09], [2.79, 1.31, 4.38], [4.35, 5.9, 1.34], [1.53, 9.29, 4.0], [3.36, 7.72, 4.71], [4.63, 8.53, 0.01], [9.96, 1.87, 1.86], [9.06, 5.72, 8.83], [6.71, 6.31, 2.75], [6.75, 3.52, 5.66], [0.88, 3.79, 8.62], [9.18, 9.45, 4.26], [6.81, 9.0, 8.48], [8.36, 4.18, 2.2], [6.5, 4.41, 0.58], [3.09, 8.96, 7.87], [5.14, 8.68, 2.84], [4.04, 3.48, 5.02], [2.26, 5.56, 5.1], [6.82, 1.61, 7.79], [2.33, 5.52, 10.14], [9.11, 0.19, 8.46], [0.36, 3.93, 3.61], [7.18, 7.9, 4.7], [9.62, 9.93, 6.96]]}}, "density": {"method": "It's an input.", "g_per_cm3": 1.77}, "pressure": {"method": "The static pressure at that density, in r²SCAN+rVV10 by our DFT code.", "known_error": "It was within 1.5 GPa of VASP's in 19 films. It depends on the quench, and isn't a prediction of a deposited film's stress.", "gpa": -3.2}, "thermal_conductivity": {"method": "Calculated by the harmonic theory of Allen and Feldman, in r²SCAN+rVV10 without spin, by our plane-wave PAW DFT code. That relaxed the cell's atoms again at its volume, to 0.003 eV/Å, and found its force constants by perturbation theory, at 500 eV and the k-point (¼, ¼, ¼). They were interpolated to 4×4×4 wavevectors. The long-ranged forces of the Born charges are left out in this cell, where the filled and empty levels at that k-point, which may be a defect's, lie within 0.5 eV, and the levels there are smeared by 0.05 eV. A mode's diffusivity sums its couplings to the others by the heat flux, and we gave that sum's delta function a Gaussian's standard deviation of 2.3 meV, which is four spacings of the lower half of the modes. The modes have Bose–Einstein statistics, and the structure is frozen at every temperature. Anharmonicity, the long free paths of sound waves, any electrons' heat and a film's interfaces are left out.", "known_error": "It failed its check, and can read far too low. For 17 films of silicon nitride, silicon and carbon at room temperature, it gave a median 0.7 of the measured value, and 0.4 to 1.0 for eight in ten. It told them apart no better than one constant does. Hydrogenated silicon came out at a third of the measured value, and a bulk diamond-like carbon at under a tenth. Three carbon films read 0.8 to 1.5 at room temperature, and 0.4 to 0.9 at 100 K.", "cautions": ["Some of these results are doubtful; see the notes after them."], "at_300_k_w_per_m_k": 1.42, "along_x_y_and_z_at_300_k_w_per_m_k": [1.59, 1.39, 1.27], "by_temperature_w_per_m_k": {"100 K": 0.409, "150 K": 0.71, "200 K": 0.99, "250 K": 1.23, "300 K": 1.42, "400 K": 1.69, "500 K": 1.86, "600 K": 1.97}, "notes_on_the_results": {"cautions": ["In this cell, halving or doubling the Gaussian changes the value at 100 K by 14%."]}}, "notes_on_the_results": {"remarks": ["The cells that count have small voids, as 3% of their volume lies over 2.5 Å from any atom."]}, "run_times": ["r²SCAN+rVV10 relaxation, perturbation theory and Allen–Feldman sums in our DFT code (98 atoms): 340 s on 16 vCPUs (AMD EPYC)."]}